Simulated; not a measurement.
{"material": "amorphous Al₀.₆Ga₀.₄O₁.₅ on monolayer MoS₂", "family": "amorphous insulators on monolayer channels", "design": {"channel": "MoS2", "host": "Al", "guest": "Ga", "share": 0.4, "nitrogen": 0}, "what": "one periodic stack of amorphous Al₀.₆Ga₀.₄O₁.₅ and monolayer MoS₂, with two interfaces", "formula": "Al32Ga22Mo12H8O85S24", "method": "A stack is periodic, with one perfect trigonal prismatic sheet of 12 formula units between the two faces of a film of the insulator. The film was melted and quenched alone by the learned potential PET-MAD, with every mass set to 25 u, and four hydrogens on each face, which extra anions balance (two H₂O in an oxide). Restraints kept it within 21 Å, the anions apart, and each hydrogen on an anion near its face. That potential, with D3's dispersion, laid the sheet on the film and set the stack's height. Then r²SCAN+rVV10 relaxed its atoms for up to about eight steps at Γ, and r²SCAN at one other k-point lined up the sheet and the film's middle by the potentials at their atoms. The insulator's edges are medians over 6 cells of the glass alone, which PET-MAD quenched and r²SCAN relaxed. They are from PBE0 with 1/ε∞ of exact exchange, in one snapshot of PET-MAD's zero-point and 300 K vibrations. The sheet is cut from the 2H crystal, as r²SCAN+rVV10 relaxes that. Its edges are the free sheet's in HSE06, each moved as spin–orbit coupling moves r²SCAN's. The code is our DFT code, but for the crystal, the spin–orbit shifts and the glass's ε∞, which are VASP's.", "check_against_measurements": {"summary": "This method failed its check, against 20 barriers for holes by photoemission on MoS₂ and WS₂ of one or more layers. A change of insulator was 1.31 eV off (root mean square), where 0.5 was allowed and predicting no change gives 1.28. The values were 1.0 eV off, and the worst, one each of TiO₂ and ZnO, 2.5 eV. Three changes of channel on silica were 0.95 eV off, against 0.57. Six conduction edges by internal photoemission were from 0.4 eV too low to 1.4 eV too high. These figures are from before hydrogen was tethered to the anions in the melt. The channel's gap, which the barrier for electrons subtracts, is unchecked, as are the density, the permittivity and the bonds.", "properties": {}}, "caveats": ["The barriers rest on the dipoles of the film's faces, which the potential and the assumed amount of hydrogen set, and the standard errors leave that out. The potential feels no long-range field, and nothing keeps a film unpolarised. So a stack's barriers are for the film's middle, between faces whose own can differ by 2 eV. An insulator that is grown on a sheet may meet it quite differently, and its screening of the sheet's gap isn't included.", "A stack has a gap if r²SCAN gives it over 0.3 eV at its one k-point. The others are averaged in, and the mean is unsound if they are the majority.", "By our own rule, a cell is partly crystallised if its cations' strongest Bragg peak is over half a perfect crystal's. Glassy ones have 0.15 to 0.4 of it, and some lie between.", "The hybrid's gaps of these glasses can miss those of real films by about 2 eV either way. Silica's is 9.9 eV against a measured 8.9 (Afanas'ev and Stesmans, 2000).", "The quick quench leaves defects in some films, such as molecules of water, or silicon with under four anions."], "against_photoemission": "This very pair wasn't compared. In the check's Al₂O₃ on monolayer MoS₂, the insulator's conduction edge over the channel's valence edge is 0.31 eV above one group's measured value, and the barrier for holes is 0.61 eV below one group's measured value. In the check's Al₂O₃ on multilayer MoS₂, the barrier for holes is within 0.1 eV of the median of 2 series of measurements (whose values span 0.0 eV). In the check's Al₀.₇₁Hf₀.₂₉O₁.₆₅ on multilayer MoS₂, the barrier for holes is 0.25 eV below one group's measured value. This design may miss by another amount.", "this_stack": {"electron_barrier_ev": 1.103, "hole_barrier_ev": 2.895, "r2scan_gap_at_one_k_point_ev": 2.097}, "mean_of_all_stacks": {"electron_barrier_ev": 1.275, "hole_barrier_ev": 2.723, "percent_with_a_gap": 100.0}, "partly_crystallised": false, "strongest_bragg_peak_of_the_cations": 0.323, "closest_pair_across_without_hydrogen": {"atoms": "S–O", "angstrom": 2.88}, "hydrogens_on_no_anion": 0, "oxygens_with_two_or_more_hydrogens": 0, "quench_ps": 15.0, "structure_from_learned_potential": {"lattice_angstrom": [[11.0, 0.0, 0.0], [-5.5, 9.526, 0.0], [0.0, 0.0, 24.835]], "sites_fractional": [["Mo", 0.1685, 0.6676, 0.0592], ["S", 0.8357, 0.3343, 0.9968], ["S", 0.8338, 0.3347, 0.1222], ["Mo", 0.3354, 0.0002, 0.06], ["S", 0.0028, 0.6683, 0.9961], ["S", 0.0014, 0.6664, 0.1216], ["Mo", 0.1689, 0.1671, 0.06], ["S", 0.8352, 0.8344, 0.9965], ["S", 0.8341, 0.8331, 0.1219], ["Mo", 0.3356, 0.501, 0.059], ["S", 0.0015, 0.1684, 0.998], ["S", 0.0012, 0.1673, 0.1225], ["Mo", 0.5009, 0.8328, 0.0589], ["S", 0.1678, 0.5005, 0.9969], ["S", 0.1694, 0.5018, 0.1221], ["Mo", 0.5006, 0.3337, 0.0581], ["S", 0.1705, 0.0007, 0.9979], ["S", 0.1683, 0.0, 0.1228], ["Mo", 0.6674, 0.668, 0.0584], ["S", 0.3334, 0.3333, 0.9963], ["S", 0.3363, 0.3354, 0.1217], ["Mo", 0.8344, 0.9999, 0.0594], ["S", 0.501, 0.6672, 0.9959], ["S", 0.5016, 0.6671, 0.1214], ["Mo", 0.668, 0.1675, 0.0591], ["S", 0.3349, 0.8342, 0.9968], ["S", 0.3351, 0.8333, 0.1221], ["Mo", 0.8362, 0.5009, 0.0585], ["S", 0.5007, 0.1658, 0.9967], ["S", 0.5015, 0.1702, 0.1212], ["Mo", 0.0018, 0.8333, 0.0594], ["S", 0.6688, 0.5013, 0.9958], ["S", 0.6682, 0.5011, 0.1191], ["Mo", 0.0012, 0.3347, 0.06], ["S", 0.6683, 0.0002, 0.9965], ["S", 0.6677, 0.9995, 0.1215], ["O", 0.2323, 0.8468, 0.6], ["O", 0.8354, 0.7194, 0.4364], ["O", 0.8263, 0.5594, 0.336], ["O", 0.8784, 0.7312, 0.8505], ["O", 0.2349, 0.386, 0.5324], ["O", 0.4751, 0.844, 0.5543], ["O", 0.282, 0.96, 0.304], ["O", 0.2081, 0.226, 0.7341], ["Ga", 0.801, 0.1181, 0.8286], ["O", 0.1989, 0.9609, 0.7107], ["O", 0.8136, 0.059, 0.271], ["Al", 0.0057, 0.3953, 0.7552], ["O", 0.9634, 0.1131, 0.3487], ["O", 0.0566, 0.1151, 0.5384], ["Al", 0.5488, 0.8773, 0.3737], ["O", 0.5338, 0.8062, 0.867], ["Ga", 0.9417, 0.7185, 0.3781], ["O", 0.5018, 0.61, 0.5698], ["Al", 0.5112, 0.3903, 0.6473], ["Al", 0.9498, 0.91, 0.8494], ["O", 0.5551, 0.5227, 0.4624], ["Al", 0.6021, 0.7899, 0.5618], ["Al", 0.8909, 0.269, 0.6599], ["Al", 0.7798, 0.4976, 0.7086], ["O", 0.4101, 0.0882, 0.3979], ["O", 0.2036, 0.6464, 0.3011], ["Al", 0.252, 0.3889, 0.7035], ["O", 0.5561, 0.0818, 0.2303], ["O", 0.2312, 0.1708, 0.3529], ["O", 0.9427, 0.1581, 0.6245], ["O", 0.9854, 0.878, 0.3383], ["O", 0.1945, 0.5244, 0.4083], ["Al", 0.6012, 0.2558, 0.8062], ["Al", 0.7554, 0.9823, 0.4708], ["Al", 0.6438, 0.8026, 0.8194], ["Ga", 0.9488, 0.2154, 0.5531], ["Al", 0.9155, 0.2261, 0.3081], ["O", 0.2284, 0.6097, 0.5008], ["Al", 0.2828, 0.7498, 0.5505], ["O", 0.4422, 0.2194, 0.6772], ["O", 0.9736, 0.6136, 0.6168], ["Al", 0.5262, 0.3978, 0.2828], ["O", 0.8795, 0.6781, 0.7368], ["Al", 0.8413, 0.3718, 0.4709], ["Al", 0.7642, 0.3662, 0.3435], ["O", 0.7177, 0.4335, 0.777], ["O", 0.9134, 0.9876, 0.7136], ["O", 0.9389, 0.3779, 0.6015], ["O", 0.953, 0.2193, 0.7771], ["Ga", 0.5783, 0.0329, 0.5425], ["O", 0.5306, 0.8215, 0.2995], ["O", 0.6188, 0.7569, 0.382], ["O", 0.9812, 0.8783, 0.6422], ["O", 0.1175, 0.5186, 0.798], ["O", 0.6352, 0.6432, 0.7988], ["Ga", 0.1924, 0.2252, 0.2866], ["O", 0.6232, 0.9801, 0.4343], ["O", 0.7212, 0.3373, 0.5264], ["Al", 0.2201, 0.2317, 0.5049], ["Al", 0.3804, 0.1494, 0.3343], ["O", 0.5235, 0.1084, 0.4869], ["Ga", 0.627, 0.0086, 0.2763], ["Ga", 0.3175, 0.5, 0.5898], ["Al", 0.5634, 0.1554, 0.6599], ["O", 0.3645, 0.8301, 0.7872], ["O", 0.1818, 0.6815, 0.6974], ["Al", 0.0858, 0.1217, 0.4], ["Al", 0.5829, 0.1178, 0.414], ["Al", 0.5952, 0.7056, 0.3109], ["Al", 0.9012, 0.9676, 0.2999], ["O", 0.8102, 0.9522, 0.8323], ["O", 0.0527, 0.9851, 0.7909], ["O", 0.7265, 0.2945, 0.4141], ["O", 0.0018, 0.8164, 0.5262], ["O", 0.3468, 0.1795, 0.5087], ["Al", 0.6589, 0.6911, 0.4395], ["O", 0.6821, 0.4885, 0.2398], ["Al", 0.5219, 0.2351, 0.5362], ["O", 0.6032, 0.8284, 0.7504], ["O", 0.5089, 0.3655, 0.575], ["Ga", 0.0009, 0.9623, 0.4934], ["O", 0.6065, 0.5371, 0.6921], ["Ga", 0.2198, 0.7014, 0.4393], ["O", 0.6439, 0.3, 0.8736], ["O", 0.3651, 0.2472, 0.2665], ["Al", 0.1594, 0.4292, 0.4718], ["Al", 0.258, 0.8083, 0.3385], ["Ga", 0.1269, 0.4748, 0.3411], ["O", 0.9722, 0.3269, 0.4914], ["O", 0.3441, 0.4014, 0.6447], ["O", 0.1163, 0.7389, 0.385], ["O", 0.2642, 0.8499, 0.4901], ["O", 0.0071, 0.745, 0.2433], ["O", 0.5311, 0.129, 0.5898], ["Ga", 0.5814, 0.5214, 0.5331], ["O", 0.4979, 0.5306, 0.3021], ["O", 0.37, 0.8062, 0.3877], ["O", 0.0902, 0.3849, 0.6905], ["O", 0.7619, 0.0751, 0.53], ["O", 0.0336, 0.0067, 0.9056], ["O", 0.7646, 0.7815, 0.2812], ["Ga", 0.8763, 0.9715, 0.6414], ["Ga", 0.2744, 0.8653, 0.6747], ["O", 0.9108, 0.0125, 0.4436], ["O", 0.234, 0.6037, 0.6041], ["O", 0.6041, 0.0537, 0.3464], ["O", 0.6494, 0.1148, 0.7921], ["Ga", 0.8111, 0.4545, 0.5869], ["Ga", 0.5272, 0.9496, 0.7533], ["Ga", 0.2608, 0.6564, 0.7627], ["O", 0.7935, 0.2911, 0.2804], ["O", 0.3558, 0.5547, 0.7353], ["Al", 0.0783, 0.5438, 0.648], ["O", 0.6936, 0.3969, 0.6478], ["O", 0.8439, 0.2153, 0.8895], ["Ga", 0.3106, 0.0255, 0.4627], ["O", 0.7094, 0.8613, 0.6145], ["O", 0.9122, 0.4374, 0.7056], ["O", 0.0613, 0.0483, 0.2566], ["O", 0.7691, 0.5897, 0.5488], ["Al", 0.7814, 0.6148, 0.8013], ["O", 0.4319, 0.177, 0.7842], ["O", 0.1402, 0.0162, 0.4426], ["O", 0.1666, 0.2747, 0.4435], ["O", 0.5699, 0.3004, 0.3283], ["O", 0.9422, 0.554, 0.4659], ["Al", 0.0301, 0.1155, 0.7582], ["O", 0.4614, 0.9789, 0.6879], ["O", 0.7202, 0.1668, 0.6782], ["Ga", 0.1068, 0.9131, 0.276], ["O", 0.6813, 0.8064, 0.4959], ["O", 0.1105, 0.339, 0.289], ["Ga", 0.0434, 0.7973, 0.5965], ["Ga", 0.5508, 0.6394, 0.7321], ["Ga", 0.9999, 0.8699, 0.7216], ["O", 0.9383, 0.3665, 0.3544], ["Al", 0.3185, 0.1403, 0.7323], ["Al", 0.8837, 0.6566, 0.494], ["Ga", 0.832, 0.6536, 0.2701], ["H", 0.722, 0.2501, 0.2525], ["H", 0.6745, 0.489, 0.2004], ["H", 0.5524, 0.0504, 0.1939], ["H", 0.2393, 0.6424, 0.2661], ["H", 0.4497, 0.8031, 0.8536], ["H", 0.7844, 0.2581, 0.8911], ["H", 0.5718, 0.2465, 0.8996], ["H", 0.057, 0.103, 0.9076]]}, "structure_after_r2scan": {"lattice_angstrom": [[11.0, 0.0, 0.0], [-5.5, 9.526, 0.0], [0.0, 0.0, 24.835]], "sites_fractional": [["Mo", 0.187, 0.6868, 0.0596], ["S", 0.8546, 0.3536, 0.9966], ["S", 0.8532, 0.354, 0.1227], ["Mo", 0.3533, 0.0197, 0.0603], ["S", 0.0214, 0.6876, 0.9961], ["S", 0.0199, 0.6858, 0.1219], ["Mo", 0.1872, 0.1862, 0.0603], ["S", 0.8537, 0.8538, 0.9967], ["S", 0.8537, 0.8531, 0.1227], ["Mo", 0.3536, 0.5202, 0.0598], ["S", 0.0209, 0.1878, 0.9978], ["S", 0.0202, 0.1867, 0.1231], ["Mo", 0.5206, 0.8535, 0.0598], ["S", 0.1867, 0.5199, 0.9969], ["S", 0.1872, 0.5206, 0.1229], ["Mo", 0.5191, 0.3534, 0.0586], ["S", 0.1883, 0.0201, 0.9975], ["S", 0.1865, 0.0188, 0.1234], ["Mo", 0.6868, 0.6882, 0.0592], ["S", 0.3517, 0.3528, 0.9965], ["S", 0.3545, 0.354, 0.1227], ["Mo", 0.8539, 0.02, 0.0599], ["S", 0.5196, 0.6871, 0.9965], ["S", 0.5205, 0.687, 0.1227], ["Mo", 0.6876, 0.1872, 0.0594], ["S", 0.3539, 0.8538, 0.9969], ["S", 0.3537, 0.8529, 0.123], ["Mo", 0.8547, 0.5203, 0.0588], ["S", 0.5192, 0.1853, 0.9968], ["S", 0.5209, 0.1893, 0.1217], ["Mo", 0.0204, 0.8533, 0.0596], ["S", 0.6871, 0.5211, 0.9959], ["S", 0.687, 0.5205, 0.12], ["Mo", 0.0202, 0.3538, 0.0602], ["S", 0.6871, 0.0197, 0.9967], ["S", 0.6876, 0.0204, 0.1224], ["O", 0.2284, 0.842, 0.5996], ["O", 0.8295, 0.7136, 0.4362], ["O", 0.8222, 0.5535, 0.3368], ["O", 0.8765, 0.7298, 0.8504], ["O", 0.2335, 0.3832, 0.5316], ["O", 0.4708, 0.8385, 0.5539], ["O", 0.2775, 0.9541, 0.3038], ["O", 0.2038, 0.221, 0.7338], ["Ga", 0.797, 0.1142, 0.8279], ["O", 0.1946, 0.9563, 0.7092], ["O", 0.8098, 0.0541, 0.2706], ["Al", 0.001, 0.3904, 0.7547], ["O", 0.9586, 0.1072, 0.3486], ["O", 0.0532, 0.112, 0.5384], ["Al", 0.5459, 0.8726, 0.3731], ["O", 0.5409, 0.8199, 0.8662], ["Ga", 0.938, 0.7136, 0.3786], ["O", 0.4986, 0.6054, 0.5703], ["Al", 0.5083, 0.3862, 0.6474], ["Al", 0.9509, 0.9093, 0.8494], ["O", 0.5482, 0.517, 0.4623], ["Al", 0.5978, 0.7847, 0.5616], ["Al", 0.8834, 0.2638, 0.6601], ["Al", 0.7755, 0.4924, 0.7091], ["O", 0.4064, 0.082, 0.3971], ["O", 0.2007, 0.6404, 0.3009], ["Al", 0.2477, 0.3843, 0.7034], ["O", 0.5516, 0.0819, 0.2321], ["O", 0.226, 0.1636, 0.3527], ["O", 0.936, 0.1526, 0.6251], ["O", 0.9808, 0.8729, 0.3387], ["O", 0.1897, 0.5193, 0.4081], ["Al", 0.5966, 0.2512, 0.8061], ["Al", 0.7508, 0.9767, 0.4706], ["Al", 0.6442, 0.8023, 0.819], ["Ga", 0.944, 0.2111, 0.5536], ["Al", 0.9112, 0.2202, 0.3079], ["O", 0.2241, 0.605, 0.5006], ["Al", 0.2789, 0.7452, 0.5503], ["O", 0.4382, 0.2135, 0.6765], ["O", 0.972, 0.6091, 0.6157], ["Al", 0.5231, 0.3914, 0.2825], ["O", 0.8734, 0.6728, 0.7368], ["Al", 0.8373, 0.367, 0.4712], ["Al", 0.7609, 0.3607, 0.3437], ["O", 0.7132, 0.4296, 0.7776], ["O", 0.9083, 0.9817, 0.7139], ["O", 0.9342, 0.3723, 0.6014], ["O", 0.949, 0.2145, 0.7759], ["Ga", 0.5738, 0.0273, 0.5417], ["O", 0.5289, 0.8183, 0.2991], ["O", 0.6156, 0.752, 0.3813], ["O", 0.9741, 0.8706, 0.6421], ["O", 0.1096, 0.5139, 0.7981], ["O", 0.6309, 0.64, 0.7999], ["Ga", 0.1884, 0.2191, 0.2865], ["O", 0.617, 0.9733, 0.4346], ["O", 0.7172, 0.3329, 0.5267], ["Al", 0.2169, 0.2281, 0.5046], ["Al", 0.3766, 0.1438, 0.3337], ["O", 0.5201, 0.1043, 0.4864], ["Ga", 0.6232, 0.0048, 0.2758], ["Ga", 0.3139, 0.4948, 0.5897], ["Al", 0.5531, 0.1429, 0.6595], ["O", 0.3568, 0.8245, 0.7877], ["O", 0.1757, 0.6745, 0.6972], ["Al", 0.0812, 0.1158, 0.3999], ["Al", 0.5791, 0.1126, 0.4139], ["Al", 0.5908, 0.7006, 0.3099], ["Al", 0.8962, 0.9621, 0.2997], ["O", 0.8115, 0.951, 0.8309], ["O", 0.0516, 0.9788, 0.7899], ["O", 0.7228, 0.2894, 0.4143], ["O", 0.9973, 0.8116, 0.526], ["O", 0.3438, 0.1761, 0.5078], ["Al", 0.653, 0.6848, 0.4391], ["O", 0.6803, 0.4815, 0.24], ["Al", 0.5178, 0.2303, 0.5361], ["O", 0.5975, 0.8234, 0.7505], ["O", 0.5041, 0.36, 0.575], ["Ga", 0.9973, 0.9585, 0.4937], ["O", 0.5977, 0.5302, 0.6936], ["Ga", 0.2172, 0.6975, 0.439], ["O", 0.6399, 0.2943, 0.8733], ["O", 0.3615, 0.2409, 0.2669], ["Al", 0.1555, 0.4246, 0.4715], ["Al", 0.2538, 0.8024, 0.338], ["Ga", 0.1229, 0.4684, 0.3409], ["O", 0.9687, 0.3232, 0.4917], ["O", 0.3398, 0.3963, 0.6447], ["O", 0.1134, 0.7363, 0.3853], ["O", 0.2615, 0.8459, 0.4897], ["O", 0.0048, 0.7364, 0.2457], ["O", 0.5251, 0.1222, 0.5893], ["Ga", 0.5759, 0.5157, 0.5329], ["O", 0.4964, 0.5252, 0.3016], ["O", 0.3664, 0.7995, 0.3867], ["O", 0.0874, 0.3825, 0.6899], ["O", 0.7581, 0.0708, 0.5295], ["O", 0.0394, 0.02, 0.902], ["O", 0.7611, 0.7759, 0.2808], ["Ga", 0.8718, 0.9664, 0.6418], ["Ga", 0.2676, 0.8576, 0.6744], ["O", 0.9064, 0.0072, 0.4436], ["O", 0.2307, 0.5988, 0.6039], ["O", 0.6049, 0.0505, 0.3466], ["O", 0.6444, 0.1102, 0.792], ["Ga", 0.8072, 0.4515, 0.5869], ["Ga", 0.5206, 0.9439, 0.7544], ["Ga", 0.2542, 0.6508, 0.763], ["O", 0.7912, 0.2877, 0.2801], ["O", 0.349, 0.5486, 0.7365], ["Al", 0.075, 0.5375, 0.6471], ["O", 0.6914, 0.3997, 0.6474], ["O", 0.8469, 0.214, 0.8882], ["Ga", 0.3068, 0.021, 0.462], ["O", 0.7051, 0.858, 0.6142], ["O", 0.9045, 0.4285, 0.7055], ["O", 0.0566, 0.0419, 0.2567], ["O", 0.7641, 0.5856, 0.5485], ["Al", 0.7774, 0.6114, 0.8019], ["O", 0.4278, 0.172, 0.7833], ["O", 0.1357, 0.0109, 0.4425], ["O", 0.1618, 0.2696, 0.443], ["O", 0.5668, 0.2949, 0.3284], ["O", 0.9371, 0.5491, 0.4659], ["Al", 0.0257, 0.1094, 0.7585], ["O", 0.4542, 0.9695, 0.6882], ["O", 0.7121, 0.1611, 0.6771], ["Ga", 0.1021, 0.9075, 0.2766], ["O", 0.6763, 0.8006, 0.4956], ["O", 0.1061, 0.3325, 0.2891], ["Ga", 0.0396, 0.7929, 0.5963], ["Ga", 0.5441, 0.6334, 0.7333], ["Ga", 0.9953, 0.8645, 0.7216], ["O", 0.9344, 0.3605, 0.3545], ["Al", 0.3133, 0.1348, 0.7315], ["Al", 0.879, 0.6522, 0.4938], ["Ga", 0.8278, 0.647, 0.2709], ["H", 0.7224, 0.2505, 0.2512], ["H", 0.6742, 0.4862, 0.2007], ["H", 0.5157, 0.0357, 0.1981], ["H", 0.1954, 0.631, 0.2623], ["H", 0.4505, 0.8061, 0.8551], ["H", 0.7882, 0.2571, 0.8918], ["H", 0.5713, 0.2411, 0.9003], ["H", 0.021, 0.0944, 0.9106]]}, "definitions": "The barrier for holes is the channel's valence edge less the insulator's, and that for electrons is the insulator's conduction edge less the channel's. By our own rule, the glass's valence edge passes over one filled level for every 20 anions, which in oxides usually puts it 0.2 to 0.7 eV under the highest, and with nitrogen can put it further. Its conduction edge passes over up to as many empty levels that are spread over fewer than ten atoms.", "run_times": ["r²SCAN and HSE06 on the channel in our DFT code, 2 runs (3 to 12 atoms): 8 to 30 s each on 16 vCPUs (AMD EPYC, Intel Xeon).", "melt, quench and vibrations of the glass with PET-MAD, 6 runs (125 atoms): 2,132 to 4,314 s each on 4 vCPUs (AMD EPYC).", "r²SCAN relaxation of the glass in our DFT code, 6 runs (125 atoms): 94 to 353 s each on 16 vCPUs (AMD EPYC, Intel Xeon).", "levels of the glass in our DFT code, once with HSE06 and twice with dielectric-dependent PBE0, 6 runs (125 atoms): 272 to 484 s each on 16 vCPUs (AMD EPYC, Intel Xeon).", "melt and quench of the film with PET-MAD, 16 runs (147 atoms): 997 to 3,388 s each on 4 vCPUs (AMD EPYC, Intel Xeon).", "relaxation of the sheet on the film with PET-MAD and D3, 16 runs (183 atoms): 475 to 765 s each on 4 vCPUs (AMD EPYC).", "r²SCAN+rVV10 relaxation of the stack in our DFT code, 16 runs (183 atoms): 52 to 253 s each on 16 vCPUs (AMD EPYC, Intel Xeon)."]}